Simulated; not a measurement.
{"formula": "CeBiCl6", "space_group": "C2/m", "property": "band gap", "method": {"name": "HSE06, without phonons or spin–orbit coupling", "program": "dft", "known_error": "We have no test on such magnets, and in our tests on 44 magnetic insulators of 3d metals HSE06 missed the measured gap by 0.7 eV on average."}, "notes": ["Spin–orbit coupling, which is left out, splits a partly filled f shell, and may change this gap markedly.", "Coordinates of k are in the reciprocal axes of the conventional cell.", "The remaining notes are on the crystal's structure and ground state.", "r²SCAN leaves the 4f electron of trivalent Ce at the Fermi level, which can make an insulator a metal. A partly filled 4f shell has several states in r²SCAN, and a calculation can end in one that is up to 0.1 eV per atom above the lowest.", "r²SCAN+rVV10 can choose the wrong magnetic order, or give one to a crystal that really has none."], "caution": "The crystal's structure or ground state is in some doubt; see the notes after the results.", "values": {"band_gap_eV": 4.27, "gap_type": "direct", "valence_top_at": "zone-boundary point k = (0, 0, 0.5)", "conduction_bottom_at": "zone-boundary point k = (0, 0, 0.5)", "least_direct_gap_eV": 4.27, "band_gap_with_spin_orbit_eV": null}, "structure": {"cell": {"a": 6.826, "b": 10.93, "c": 6.818, "beta": 105.75}, "sites": [["Ce", "2a", 0, 0, 0], ["Bi", "2d", 0, 0.5, 0.5], ["Cl", "4i", 0.2462, 0, 0.7426], ["Cl", "8j", 0.242, 0.3334, 0.7486]], "relaxed_in": "r²SCAN+rVV10", "starting_structure": "a calculated one from the Alexandria database"}, "ground_state": {"method": "r²SCAN+rVV10", "program": "dft", "energy_above_hull_meV_per_atom": 88, "band_gap_eV": 1.05, "band_gap_with_spin_orbit_eV": 0.87, "magnetic_order": "ferromagnetic", "kind_of_order_is_decided_in_this_method": false}, "notes_on_the_results": {"notes": ["Both edges belong to the majority spin.", "The valence bands are as high at Γ, to within 0.01 eV.", "HSE06 with spin–orbit coupling isn't set up here for magnets. The change that the coupling makes in r²SCAN+rVV10 would leave a gap of 4.09 eV, but what it does to this partly filled shell there needn't hold in HSE06.", "The remaining notes are on the crystal's structure and ground state.", "The magnetic order is undecided, since the lowest states are too close to rank with confidence.", "The gap depends on the order: in r²SCAN+rVV10 and on the same k-points, another state, with opposed spins and no net moment, has a gap that is 0.07 eV wider."]}, "run_times": {"this_property": ["HSE06 single point with band energies (8 atoms, 30 k-points, bands at 6 k-points, spin-polarised): 2.4 min on 16 vCPUs (Intel Xeon)."]}}